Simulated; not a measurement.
{"formula": "CsNdNb2O7", "space_group": "Pmc2_1", "property": "elastic stiffness", "method": {"name": "r²SCAN, from the stresses under strains of about 1% with the atoms relaxed, at 0 K", "program": "our DFT code", "known_error": "In our tests of r²SCAN on semiconductors and insulators without moments, the bulk modulus was typically 6% from the measured one (167 crystals), and the shear modulus 4%, mostly too high (57)."}, "notes": ["The constants are the independent ones, in Voigt's notation, with x along a and y in the plane of a and b.", "The first three moduli are a polycrystal's, as Hill's means of Reuss's and Voigt's bounds, and they give the sound speeds and the Debye temperature. The hydrostatic bulk modulus is a single crystal's, in the limit of zero pressure. The minimum conductivity is Cahill's estimate of what vibrations alone would carry in the same solid fully disordered, at high temperature, and isn't the crystal's.", "An elastically stable crystal can still have unstable vibrations.", "With 4f held in the core, any softening from those electrons' order or their response to a strain is left out. In our tests on 19 such crystals of trivalent lanthanides, eight of them elements, the bulk modulus was typically 4% from the measured one.", "The remaining notes are on the crystal's structure and ground state.", "Nd is calculated as trivalent, with its 4f electrons held in the core, so their moment and levels are left out. Its PAW file is pslibrary's, regenerated with an added f projector that was set by agreement with VASP.", "The gap in r²SCAN is usually too narrow, but the 4f levels that are left out, above all Pr's and Tb's, can really lie inside a wide gap, and make the real one narrower still."], "values": {"bulk_modulus_GPa": 74.8, "shear_modulus_GPa": 40.6, "young_modulus_GPa": 103, "poisson_ratio": 0.27, "elastically_stable": true, "elastic_constants_GPa": {"C11": 90.3, "C12": 47.4, "C13": 42.3, "C22": 168, "C23": 56.7, "C33": 155, "C44": 82.6, "C55": 27.2, "C66": 25.6}, "density_g_per_cm3": 5.66, "hydrostatic_bulk_modulus_GPa": 71.3, "bulk_modulus_bounds_GPa": [71.3, 78.4], "shear_modulus_bounds_GPa": [36.4, 44.8], "universal_anisotropy_index": 1.3, "bulk_over_shear_modulus": 1.84, "young_moduli_along_x_y_z_GPa": [71.8, 134, 126], "linear_compressibilities_along_x_y_z_per_TPa": [8.2, 2.53, 3.3], "longitudinal_sound_speed_km_per_s": 4.77, "transverse_sound_speed_km_per_s": 2.68, "mean_sound_speed_km_per_s": 2.98, "debye_temperature_K": 357, "minimum_lattice_thermal_conductivity_W_per_m_K": 0.91}, "structure": {"cell": {"a": 11.315, "b": 5.441, "c": 5.48}, "sites": [["Cs", "2a", 0, 0.2378, 0], ["Nd", "2b", 0.5, 0.2502, 0.0234], ["Nb", "4c", 0.2985, 0.249, 0.4875], ["O", "2b", 0.5, 0.1774, 0.4601], ["O", "4c", 0.1445, 0.2993, 0.4954], ["O", "4c", 0.3098, 0.0531, 0.1742], ["O", "4c", 0.3556, 0.4674, 0.7571]], "relaxed_in": "r²SCAN", "starting_structure": "a measured one from the Crystallography Open Database"}, "ground_state": {"method": "r²SCAN", "program": "our DFT code", "energy_above_hull_meV_per_atom": 13, "magnetic_order_without_4f_moments": "none"}, "run_times": {"this_property": ["Our DFT code, r²SCAN relaxation in a fixed cell for the elastic constants, 7 runs (22 atoms, 64 k-points): from 22 s (4 steps) to 50 s (7 steps) on 16 vCPUs (AMD EPYC), summing to 4.7 min."]}}